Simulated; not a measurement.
{"formula": "K2La2IrO7", "space_group": "R-3c", "property": "band gap", "method": {"name": "HSE06, without phonons or spin–orbit coupling", "program": "dft", "known_error": "In our one test on a magnet of a 4d or 5d metal HSE06's gap was about 2 eV wider than the measured one, and in 44 magnetic insulators of 3d metals it missed by 0.7 eV on average."}, "notes": ["Whether the gap is direct is judged in the zone of the magnetic cell, which is twice as large as the crystal's primitive cell and folds its bands.", "Spin–orbit coupling, which is left out, may change this gap.", "The remaining notes are on the crystal's structure and ground state.", "The magnetic orders were compared without spin–orbit coupling, which is strong on Ir, and can change which is lowest.", "r²SCAN can choose the wrong magnetic order, or give one to a crystal that really has none."], "caution": "The crystal's structure or ground state is in some doubt; see the notes after the results.", "values": {"band_gap_eV": 2.2, "gap_type": "indirect, but nearly direct", "least_direct_gap_eV": 2.22, "band_gap_with_spin_orbit_eV": null}, "structure": {"cell": {"a": 5.718, "c": 38.526}, "sites": [["K", "12c", 0, 0, 0.087], ["La", "12c", 0, 0, 0.1915], ["Ir", "6b", 0, 0, 0], ["O", "6a", 0, 0, 0.25], ["O", "36f", 0.0159, 0.4417, 0.1941]], "relaxed_in": "r²SCAN", "starting_structure": "a guess, made by putting other elements into another crystal's structure, and relaxing or resizing it with learned potentials"}, "ground_state": {"method": "r²SCAN", "program": "dft", "energy_above_hull_meV_per_atom": 0, "band_gap_eV": 1.06, "band_gap_with_spin_orbit_eV": 0.9, "magnetic_order": "antiferromagnetic"}, "notes_on_the_results": {"notes": ["HSE06 with spin–orbit coupling isn't set up here for magnets. The change that the coupling makes in r²SCAN would leave a gap of 2.03 eV, but what it does to this partly filled shell there needn't hold in HSE06.", "The remaining notes are on the crystal's structure and ground state.", "The ground state's band edges weren't searched for again with spin–orbit coupling, so its gap with that may be too wide."]}, "run_times": {"this_property": ["HSE06 single point with band energies (48 atoms, 12 k-points, bands at 7 k-points, spin-polarised): 2.4 min on 32 vCPUs (Intel Xeon)."]}}